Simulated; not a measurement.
{"step": "Al(N(CH3)2)* + H* → Al* + HN(CH3)2*", "face": "NiAl(100)", "about": "Part of a network of reactions for the thermal atomic layer deposition of NiAl on itself. The slab was cut from the crystal at rev-vdW-DF2's lattice (a = 2.881 Å), and is 8.6 Å thick, with its lowest 57% of atoms held and Al outermost. In rev-vdW-DF2 its surface energy is 26% above that of the lowest face that was tried, (110), at chemical potentials midway between those of the film's equilibria with its two neighbouring solids. In rev-vdW-DF2's tests of this slab with Cl, CO and an adatom, a finer k-mesh than the energies' moved an energy of adsorption by up to 0.02 eV (1.4%), a wider cell (where the site was the same) by 0.007 eV (0.4%), and more held layers by 0.03 eV (1.9%), where the percentages are of those energies' mean size.", "method": "Plane-wave PAW DFT in our DFT code. rev-vdW-DF2 made the structures and vibrations, from starts that learned potentials proposed, and r²SCAN+rVV10, optB88-vdW and RPBE are single points on those structures. optB88-vdW is close kin to rev-vdW-DF2, so their agreement shows little, and RPBE has no dispersion, so it binds large fragments too weakly. A star marks what is adsorbed. Each fragment is alone in its cell on a clean face, where a film that grows is crowded and rough. Energies are electronic, with no zero-point energy unless they say so. The slab is Al48Ni36, with its lowest 48 atoms held, in a cell of 1.00 nm² by 27.5 Å, with a dipole correction. Its k-mesh is 2×2 shifted for structures and 3×3 shifted for energies, which are extrapolated from a Gaussian smearing of 0.2 eV. Each energy had a search for lower electronic states. rev-vdW-DF2's also tested for a magnet, and the other methods have spin only where it found one. Wavenumbers are with the slab held still, so by the reduced mass the stretch of a bond to one of its atoms is too low, by up to about half where that atom is much the lighter. Reactants and products are each at their lowest found, and apart, from runs that aren't among those timed here. Atoms count as bonded within 1.22 times the sum of their covalent radii plus 0.1 Å, and hollows of different stacking aren't told apart.", "search": "The learned potential PET-MAD began 18 scans and 40 guesses with the bonds half made, and refined the lowest. Another learned potential climbed from 32 copies of the lowest tops. DFT tried 1 of the lowest paths, and a lower one may exist. Moves between sites and conformers are taken to be faster than the step. One calculator jumped between all these structures, which is the likely cause of any warning on its trajectory's energy.", "known_errors": ["Against 15 barriers of small molecules on Ru, Rh, Ir and NiAl, derived from measurements (three are those of functionals that match molecular beams, one of them RPBE), the mean absolute error was 0.41 eV (46% of the mean size) in rev-vdW-DF2, 0.50 (55%) in r²SCAN+rVV10, 0.35 (39%) in optB88-vdW and 0.16 (18%) in RPBE. On average rev-vdW-DF2 put the 7 from the gas 0.56 eV (77%) too low, the 5 splittings on the surface 0.29 eV (31%) too low and the 3 recombinations 0.28 eV (22%) too high. In rev-vdW-DF2, 29 differences between them of over 0.2 eV (0.87 on average) were 58% off, and 86% had the right sign. So rev-vdW-DF2 missed our pass mark (0.2 eV and 25%, with differences under 50% off and 85% right in sign). RPBE met it. Trends between faces are barely tested. No measured case had a halogen, a precursor or a large ligand, or was on Mo or a silicide.", "In all 26 whole reactions that were checked against tabulated enthalpies (of metal halides, carbonyls and RuO₄), all four methods put the way from the gaseous precursor to the film too far uphill, by a mean 1.6 to 1.9 eV a molecule (47% to 57% of the mean size). Their spread doesn't show this error, and how it's shared among the steps is unknown.", "A random 162 steps were searched again on PET-MAD alone, about three times as hard and from another seed. In rev-vdW-DF2 its top was over 0.1 eV lower (about 14% of a typical barrier) in 24, and that much higher in 11. Only 10 of the lower ones were converged saddles that lead to the products, and those were at most 0.5 eV lower.", "As a test of the program alone, VASP made r²SCAN+rVV10 single points on the same structures for 1099 steps of smaller fragments without spin. Its barriers differed from our DFT code's by a mean 0.004 eV (0.6% of their mean size), and by at most 0.03."], "outcome": "The top is a saddle that was converged on DFT's forces, with a negative curvature along its mode. DFT relaxations from its two sides gave the structures before and after it. Those could stop at 0.05 eV/Å, so either may be a shelf and no true minimum. It's the highest point of a path of several stages, not all of which DFT followed.", "top_above_the_reactants_eV": {"rev-vdW-DF2": 1.42, "r²SCAN+rVV10": 1.51, "optB88-vdW": 1.5, "RPBE": 1.03, "range": "0.48 eV, 35% of their mean size (0.09 eV without RPBE)"}, "reaction_energy_eV": {"rev-vdW-DF2": 0.19, "r²SCAN+rVV10": 0.19, "optB88-vdW": 0.25, "RPBE": -0.02, "range": "0.27 eV, 166% of their mean size (0.06 eV without RPBE)", "signs": "too near zero to tell"}, "rates": {"about": "By transition-state theory, at kT/h over the highest in free energy of the top and the two sides, with no tunnelling, diffusion or count of equivalent paths. Where two fragments meet, a constant is per site, and is to be multiplied by both coverages. The adsorbate's atoms vibrate harmonically on a rigid slab, with imaginary modes and those under 50 cm⁻¹ raised to that, which understates the entropy of what is loosely bound.", "°C": [200, 300, 400], "forward": {"rev-vdW-DF2_zero_point_change_to_the_top_eV": -0.06, "rev-vdW-DF2_prefactor_over_the_top_at_300_°C_per_s": "8.8e+13", "log10_rate_constant_per_s": {"rev-vdW-DF2": [-0.7, 1.9, 3.7], "r²SCAN+rVV10": [-1.6, 1.2, 3.1], "optB88-vdW": [-1.5, 1.3, 3.2], "RPBE": [3.5, 5.4, 6.7], "range": [5.1, 4.2, 3.6], "range_without_RPBE": [0.9, 0.7, 0.6]}}, "backward": {"rev-vdW-DF2_zero_point_change_to_the_top_eV": -0.23, "rev-vdW-DF2_prefactor_over_the_top_at_300_°C_per_s": "2.8e+13", "log10_rate_constant_per_s": {"rev-vdW-DF2": [2.6, 4.6, 6.0], "r²SCAN+rVV10": [1.8, 3.9, 5.4], "optB88-vdW": [2.5, 4.5, 5.9], "RPBE": [4.6, 6.2, 7.3], "range": [2.8, 2.3, 1.9], "range_without_RPBE": [0.8, 0.7, 0.6]}}}, "in_rev-vdW-DF2": {"apart": {"Al(N(CH3)2)*": "Al to 4 Al; N to 1 Al", "H*": "H to 1 Al", "Al*": "Al to 4 Al", "HN(CH3)2*": "N to 1 Al"}, "along_the_path": {"before": {"eV_against_the_top_on_the_structures_mesh": -0.86, "parting_Al1–N6_Å": 1.8, "forming_N6–H11_Å": 2.92, "bonded": "Al to 4 Al; H to 1 Al"}, "top": {"eV_against_the_top_on_the_structures_mesh": 0.0, "parting_Al1–N6_Å": 1.91, "forming_N6–H11_Å": 1.51, "bonded": "Al to 4 Al; H to 1 Al"}, "after": {"eV_against_the_top_on_the_structures_mesh": -1.0, "parting_Al1–N6_Å": 2.06, "forming_N6–H11_Å": 1.03, "bonded": "Al to 4 Al"}}, "at_the_top": {"bonds_to_the_slab_Å": {"Al1–Al(s)": [2.63, 2.65, 2.65, 2.7], "H11–Al(s)": [1.96]}, "own_bonds_Å": {"Al1–N6": 1.91, "C2–N6": 1.46, "N6–C7": 1.46, "Al1–H11": 1.87}, "bader_charge_e": -0.42, "bader_charges_e": {"Al1": 0.61, "C2": 0.33, "N6": -1.24, "C7": 0.33}, "work_function_eV": {"clean": 4.22, "with_it": 3.62}, "largest_move_of_a_slab_atom_Å": 0.17, "wavenumbers_cm-1": "1147i 49 67 71 147 148 177 213 217 247 317 370 564 845 914 1039 1075 1094 1160 1213 1223 1386 1411 1420 1431 1439 1457 2886 2890 2933 2940 2979 2981", "structure_Å": "Al1 0.00 0.00 1.79; C2 1.65 -0.92 4.06; H3 1.70 -1.79 3.39; H4 1.01 -1.18 4.92; H5 2.66 -0.70 4.43; N6 1.11 0.22 3.33; C7 1.18 1.48 4.05; H8 0.92 2.31 3.37; H9 0.49 1.51 4.90; H10 2.21 1.65 4.43; H11 1.83 0.36 2.01; Al(s) -0.35 1.97 0.05; Al(s) 2.04 0.40 0.06; Al(s) -1.93 -0.38 0.04; Al(s) 0.44 -1.95 0.05"}}, "run_times": ["a search for a fragment's poses with the learned potential PET-MAD (94 atoms): 386 s on 16 vCPUs (Intel Xeon).", "a search for a step's saddles with the learned potential PET-MAD (95 atoms): 1,697 s on 16 vCPUs (Intel Xeon).", "rev-vdW-DF2 search for a saddle and its ends in our DFT code, with the learned potential PET-MAD choosing the steps (95 atoms): 609 s on 16 vCPUs (AMD EPYC).", "rev-vdW-DF2 relaxation of a slab in our DFT code (84 atoms): 53 s on 16 vCPUs (Intel Xeon).", "rev-vdW-DF2 single point on a slab in our DFT code, with a search for lower electronic states, 3 runs (84 to 95 atoms): 37 to 256 s each on 16 vCPUs (AMD EPYC, Intel Xeon).", "r²SCAN+rVV10 single point on a slab in our DFT code, with a search for lower electronic states, 2 runs (84 to 95 atoms): 130 to 159 s each on 16 vCPUs (AMD EPYC).", "optB88-vdW single point on a slab in our DFT code, with a search for lower electronic states, 2 runs (84 to 95 atoms): 73 to 116 s each on 16 vCPUs (Intel Xeon).", "RPBE single point on a slab in our DFT code, with a search for lower electronic states, 2 runs (84 to 95 atoms): 44 to 106 s each on 16 vCPUs (Intel Xeon).", "searches for saddles and their ends with a learned potential, and not DFT (95 atoms): 14 s on one shared H100.", "rev-vdW-DF2 force constants of an adsorbate by finite differences in our DFT code, 2 runs (95 atoms): 461 to 481 s each on 16 vCPUs (AMD EPYC)."]}